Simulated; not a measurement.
{"title": "On MnCl₂(10-14), one Mn atom takes 2 Br in exchange for the surface's halide", "sort": "ligand exchange", "process": "A model of a step in thermal atomic layer etching. Materials and reagents are varied systematically, so this pair needn't be a known or workable etch.", "surface": "MnCl₂(10-14). The reacting atom is one of the top Mn atoms, chosen for its low coordination. It starts with 5 Cl as neighbours, of which no Cl is terminal.", "notation": "Each energy is that of its equation's right side less the left, so it's negative where energy is released. What isn't in square brackets is a gas.", "series": [{"series": "On chlorides, heavier halides and chlorinated surfaces, a metal atom takes 2 Br in exchange for the surface's halide", "what_changes": "the surface", "here": "MnCl₂(10-14)"}, {"series": "On the (10-14) face of a dichloride of the CdCl₂ type, a metal atom takes 2 Br in exchange for the surface's halide", "what_changes": "the compound", "here": "MnCl₂"}, {"series": "On MnCl₂(10-14), one Mn atom takes 2 of an anionic ligand in exchange for the surface's halide", "what_changes": "the ligand", "here": "Br"}, {"series": "On MnCl₂(10-14), one Mn atom takes one Br after another", "what_changes": "their number", "here": 2}, {"series": "On chlorides, heavier halides and chlorinated surfaces, a metal atom takes as many Br as its valence", "what_changes": "the surface", "here": "MnCl₂(10-14)"}], "method": {"slab": "The slab was cut from the crystal, at r²SCAN+rVV10's lattice, as a stoichiometric and nonpolar one whose ending the learned potential PET-MAD chose. Both its sides were relaxed in r²SCAN+rVV10 before its lowest atoms were held. Its ions start in high spin, all parallel. The searches for lower electronic states keep that order, and no Hubbard U is used. For this record DFT relaxed all but the 18 held atoms of the slab's 72 (Mn₂₄Cl₄₈), in a periodic cell of 13.15 by 13.15 Å at 66° (1.58 nm²) that is 27.5 Å high.", "dft": "Plane-wave PAW DFT in our DFT code, with a cutoff of 570 eV (around which the plane waves fade out), the Γ point alone, Gaussian smearing of 0.02 eV and a dipole correction. Each gas is one molecule in a box, at the same cutoff. Structures were converged on r²SCAN+rVV10's own forces, to 0.03 eV/Å unless a doubt says otherwise, by our optimiser, in which a learned potential only chooses the next point. Each energy is then a single point with a search for lower electronic states, magnetic ones included. The values in HSE06-D3(BJ), rev-vdW-DF2, RPBE and ωB97M-V are such single points on r²SCAN+rVV10's structures, and not those methods' own minima or saddles. RPBE has no dispersion term, so can put a state that dispersion binds, as it does a large adsorbed molecule, far too high.", "search": "Each changed surface was searched with the potential PET-MAD-S 1.6, learned from r²SCAN without spin, with D3(BJ) added, in 144 to 480 relaxations from random starts, short hot dynamics, ligands placed anew and hops of anions. That potential was shown Mg in place of Mn. The lowest forms were then annealed and ranked again by a second learned potential, for further starts. Only forms in which every ligand is whole and bonded to the reacting atom, and no other metal atom has moved by over 1.6 Å, were counted. Those counts include a deeper search, from new starts and with more moves of anions, for the surface with 2 Br on its Mn atom and 2 Cl fewer and the surface without its Mn atom and 2 Cl. The vacancy was also searched without the limit on moves, which gained 0.1 eV at most. Molecules' shapes and spins were searched with the learned potential OrbMol-v2. DFT relaxed the lowest one or few of each, and its own lowest is given. A lower form may exist.", "crystal": "The bulk crystal is MnCl₂ in the space group R-3m, relaxed in r²SCAN+rVV10, with a 7×7×7 mesh of k-points. It starts as a ferromagnet, and its largest moment in μB ends at 4.6 in HSE06-D3(BJ), 4.6 in RPBE, 4.5 in rev-vdW-DF2, 4.6 in r²SCAN+rVV10 and 4.6 in ωB97M-V."}, "known_errors": ["This sort missed our check against the temperatures at which chlorosilanes and TiCl₄ begin to etch fluoride powders, which tests only an order. Over 17 cases, the energy of an atom's whole removal from one flat face in r²SCAN+rVV10 put 28 of 38 like pairs (74%) in the measured order, where the mark was 75% and chance gives 50%. Those cases rest on seven slabs, and no other ligand or sort of surface was tested.", "A search with twice the effort and another seed led DFT to a form of one of the changed surfaces over 0.1 eV lower in 11 of 46 repeated cases (by up to 1.33 eV). Those repeats were made without any deeper search. On halides, slabs with 1.5 to 2.1 times the atoms changed 12 cases' energies by 0.076 eV on average (2.1% of their mean size), and by at most 0.22. VASP, on the same structures and where it found the same total moments, changed 26 cases' energies by 0.035 eV on average (1.3% of their mean size), and by at most 0.18. A finer k-mesh changed 24 cases' energies by 0.007 eV on average (0.2% of their mean size), and by at most 0.08.", "With two or more ligands on the atom, one search alone can miss a far lower form. ", "Molecules and crystals passed our check of the changes between like cases, against measured or tabulated enthalpies, which include the vibrations that these energies lack. r²SCAN+rVV10's mean errors, with their shares of the enthalpies' mean size, were 0.17 eV (5%) for 19 sublimations of halides, 0.10 eV (9%) for 13 gaseous dimers and adducts, 0.31 eV (33%) for 9 gas reactions that each exchange two to four F for Cl (half of it from InF₃ alone) and 0.33 eV (35%) for 4 reactions that form gaseous acetylacetonates. In the first two groups its values mostly lie above the enthalpies. On r²SCAN+rVV10's structures the four shares were 4, 8, 50 and 52% in HSE06-D3(BJ); 11, 10, 39 and 46% in rev-vdW-DF2; 43, 42, 41 and 53% in RPBE; 4, 5, 35 and 24% in ωB97M-V.", "Energies are electronic ones, extrapolated to no smearing, with no zero-point, thermal or entropy terms and no spin–orbit coupling. They hold for this slab and coverage, and the slab's size wasn't varied for this case.", "These are differences between minima. No barrier was calculated, nor any decomposition of the ligands, and each gas is the one written molecule, though some would condense or form larger ones."], "values": [{"quantity": "energy to take up the last ligand from its acid", "definition": "[the surface with 1 Br on its Mn atom and 1 Cl fewer] + HBr → [the surface with 2 Br on its Mn atom and 2 Cl fewer] + HCl", "eV": {"r²SCAN+rVV10": -0.1, "HSE06-D3(BJ)": -0.16, "rev-vdW-DF2": -0.09, "RPBE": -0.05, "ωB97M-V": -0.11}, "agreement": "The 4 methods with dispersion agree on the sign, and span 0.07 eV. RPBE, without dispersion, has the same sign as r²SCAN+rVV10."}, {"quantity": "energy for the atom to leave with its ligands", "definition": "[the surface with 2 Br on its Mn atom and 2 Cl fewer] → [the surface without its Mn atom and 2 Cl] + MnBr₂", "eV": {"r²SCAN+rVV10": 2.81, "HSE06-D3(BJ)": 3.08, "rev-vdW-DF2": 2.32, "RPBE": 0.97, "ωB97M-V": 3.08}, "agreement": "The 4 methods with dispersion agree on the sign, and span 0.76 eV, or 27% of r²SCAN+rVV10's value. RPBE, without dispersion, has the same sign as r²SCAN+rVV10."}, {"quantity": "energy for the atom to leave as its plain halide", "definition": "[the starting surface] → [the surface without its Mn atom and 2 Cl] + MnCl₂", "eV": {"r²SCAN+rVV10": 2.81, "HSE06-D3(BJ)": 3.01, "rev-vdW-DF2": 2.31, "RPBE": 1.07, "ωB97M-V": 3.09}, "agreement": "The 4 methods with dispersion agree on the sign, and span 0.78 eV, or 28% of r²SCAN+rVV10's value. RPBE, without dispersion, has the same sign as r²SCAN+rVV10."}, {"quantity": "energy of the whole removal from this site", "definition": "[the starting surface] + 2 HBr → [the surface without its Mn atom and 2 Cl] + MnBr₂ + 2 HCl", "eV": {"r²SCAN+rVV10": 2.6, "HSE06-D3(BJ)": 2.75, "rev-vdW-DF2": 2.13, "RPBE": 0.86, "ωB97M-V": 2.85}, "agreement": "The 4 methods with dispersion agree on the sign, and span 0.72 eV, or 28% of r²SCAN+rVV10's value. RPBE, without dispersion, has the same sign as r²SCAN+rVV10."}, {"quantity": "energy of the whole removal from the bulk crystal", "definition": "[one Mn atom's share of the bulk crystal] + 2 HBr → MnBr₂ + 2 HCl", "eV": {"r²SCAN+rVV10": 2.08, "HSE06-D3(BJ)": 2.15, "rev-vdW-DF2": 1.72, "RPBE": 0.66, "ωB97M-V": 2.23}, "agreement": "The 4 methods with dispersion agree on the sign, and span 0.51 eV, or 25% of r²SCAN+rVV10's value. RPBE, without dispersion, has the same sign as r²SCAN+rVV10."}], "states": {"about": "All of these are r²SCAN+rVV10's, unless a key names another method. An atom's number is its place in the cell, and a bonded neighbour is any atom within about 1.3 times the sum of the covalent radii. Atoms' moments are Hirshfeld's. A slab's gap and edges are those of the whole thin slab at its k-points, surface states and underside included, so they aren't the material's own. Where a molecule has no bound empty level, its LUMO is a state of its box. The dipole is the whole cell's, and is positive where its positive end is on top. Numbers differ from state to state. Positions are those of the reacting atom, its ligands and their bonded neighbours, or of the atoms around a vacancy, with the vacuum along +z.", "each": [{"state": "the starting surface", "formula": "Mn₂₄Cl₄₈", "bonded_neighbours_Å": {"Mn10": "Cl62 2.41, Cl61 2.41, Cl28 2.46, Cl59 2.59, Cl60 2.59"}, "bonds_that_tie_it_to_the_surface_Å": {"Mn10": [2.41, 2.41, 2.46, 2.59, 2.59]}, "bader_charges_e": {"Mn10": 1.41}, "moments_muB": {"cell": 120.0, "Mn10": 4.63, "sizes on the other Mn": "4.61 to 4.63"}, "gap_eV": {"r²SCAN+rVV10": 2.5, "HSE06-D3(BJ)": 4.2}, "band_edges_from_the_vacuum_eV": {"r²SCAN+rVV10": {"highest_filled": -6.2, "lowest_empty": -3.71}, "HSE06-D3(BJ)": {"highest_filled": -7.09, "lowest_empty": -2.89}}, "dipole_e_Å": 0.0, "positions_Å": "Mn10 12.88 0.41 13.81; Cl28 13.06 0.14 11.37; Cl59 15.41 -0.12 13.95; Cl60 12.34 -2.12 13.95; Cl61 13.61 2.65 14.31; Cl62 10.54 0.65 14.31"}, {"state": "the surface with 1 Br on its Mn atom and 1 Cl fewer", "formula": "Mn₂₄BrCl₄₇", "other_starts_relaxed_by_dft_lie_higher_by_eV": [0.0, 0.09], "bonded_neighbours_Å": {"Mn10": "Cl61 2.40, Cl60 2.41, Cl28 2.46, Cl59 2.61, Br72 2.71"}, "bonds_that_tie_it_to_the_surface_Å": {"Mn10": [2.4, 2.41, 2.46, 2.61]}, "ligands'_bonds_to_metal_atoms_Å": ["Br: Br72–Mn10 2.71, Br72–Mn22 2.71, Br72–Mn23 2.68"], "rise_from_its_starting_place_Å": 0.02, "bader_charges_e": {"Mn10": 1.39, "Br72": -0.65}, "moments_muB": {"cell": 120.0, "Mn10": 4.63, "Br72": 0.19, "sizes on the other Mn": "4.61 to 4.63"}, "gap_eV": {"r²SCAN+rVV10": 2.47, "HSE06-D3(BJ)": 4.16}, "dipole_e_Å": -0.01}, {"state": "the surface with 2 Br on its Mn atom and 2 Cl fewer", "formula": "Mn₂₄Br₂Cl₄₆", "other_starts_relaxed_by_dft_lie_higher_by_eV": [0.0, 0.01], "bonded_neighbours_Å": {"Mn10": "Cl60 2.41, Cl28 2.47, Cl59 2.59, Br72 2.55, Br71 2.72"}, "bonds_that_tie_it_to_the_surface_Å": {"Mn10": [2.41, 2.47, 2.59]}, "ligands'_bonds_to_metal_atoms_Å": ["Br: Br71–Mn10 2.72, Br71–Mn22 2.72, Br71–Mn23 2.67", "Br: Br72–Mn10 2.55, Br72–Mn22 2.55"], "rise_from_its_starting_place_Å": 0.06, "bader_charges_e": {"Mn10": 1.37, "Br71": -0.66, "Br72": -0.64, "sum over the ligands": -1.3}, "moments_muB": {"cell": 120.0, "Mn10": 4.63, "Br71": 0.19, "Br72": 0.17, "sizes on the other Mn": "4.61 to 4.63"}, "gap_eV": {"r²SCAN+rVV10": 2.43, "HSE06-D3(BJ)": 4.08}, "band_edges_from_the_vacuum_eV": {"r²SCAN+rVV10": {"highest_filled": -6.15, "lowest_empty": -3.72}, "HSE06-D3(BJ)": {"highest_filled": -6.99, "lowest_empty": -2.91}}, "dipole_e_Å": -0.02, "positions_Å": "Mn10 12.84 0.37 13.87; Mn22 16.00 2.44 13.87; Mn23 15.57 -0.34 11.47; Cl28 13.06 0.13 11.42; Cl59 12.31 -2.16 13.96; Cl60 10.49 0.61 14.34; Br71 15.48 -0.21 14.13; Br72 13.53 2.77 14.42"}, {"state": "HBr", "formula": "HBr", "bonded_neighbours_Å": {"H1": "Br2 1.42"}, "bader_charges_e": {"H1": 0.13, "Br2": -0.13}}, {"state": "HCl", "formula": "HCl", "bonded_neighbours_Å": {"H1": "Cl2 1.28"}, "bader_charges_e": {"H1": 0.29, "Cl2": -0.29}}, {"state": "the surface without its Mn atom and 2 Cl", "formula": "Mn₂₃Cl₄₆", "bonded_neighbours_Å": {"Cl27": "Mn22 2.41, Mn23 2.41", "Cl58": "Mn21 2.30, Mn22 2.53", "Cl59": "Mn14 2.30, Mn23 2.53", "Mn22": "Cl27 2.41, Cl58 2.53, Cl52 2.53, Cl57 2.61, Cl48 2.61, Cl46 2.66", "Mn23": "Cl27 2.41, Cl59 2.53, Cl52 2.53, Cl44 2.61, Cl55 2.61, Cl50 2.66", "Mn21": "Cl58 2.30, Cl63 2.35, Cl57 2.43, Cl56 2.44", "Mn14": "Cl59 2.30, Cl60 2.35, Cl44 2.43, Cl45 2.44"}, "moments_muB": {"cell": 115.0, "sizes on the other Mn": "4.60 to 4.63"}, "gap_eV": {"r²SCAN+rVV10": 2.47, "HSE06-D3(BJ)": 4.17}, "dipole_e_Å": 0.17, "positions_Å": "Mn14 9.83 -2.12 13.86; Mn21 16.43 2.19 13.86; Mn22 15.44 -0.28 11.58; Mn23 12.49 -2.21 11.58; Cl27 13.07 0.13 11.41; Cl58 15.49 0.10 14.08; Cl59 12.12 -2.10 14.08"}, {"state": "MnBr₂", "formula": "MnBr₂", "bonded_neighbours_Å": {"Mn1": "Br2 2.30, Br3 2.31"}, "bader_charges_e": {"Mn1": 1.22, "Br2": -0.61, "Br3": -0.61}, "moments_muB": {"molecule": 5.0, "Mn1": 4.77, "Br2": 0.12, "Br3": 0.12}, "homo_lumo_gap_eV": {"r²SCAN+rVV10": 3.39, "HSE06-D3(BJ)": 4.39}, "positions_Å": "Mn1 8.00 8.00 8.50; Br2 8.02 7.72 6.21; Br3 7.99 8.28 10.79"}, {"state": "MnCl₂", "formula": "MnCl₂", "bonded_neighbours_Å": {"Mn1": "Cl2 2.16, Cl3 2.16"}, "bader_charges_e": {"Mn1": 1.31, "Cl3": -0.66}, "moments_muB": {"molecule": 5.0, "Mn1": 4.75, "Cl2": 0.13, "Cl3": 0.13}}]}, "run_times": ["r²SCAN+rVV10 relaxation in our DFT code, with the learned potential PET-MAD choosing the steps, 9 runs (69 to 72 atoms): 179 to 641 s each on 16 vCPUs (AMD EPYC, Intel Xeon).", "r²SCAN+rVV10 single point in our DFT code, with a search for lower electronic states, 9 runs (69 to 72 atoms): 123 to 423 s each on 16 vCPUs (AMD EPYC, Intel Xeon, Intel Xeon 6975P-C).", "search for low forms with the learned potential PET-MAD and D3(BJ), 7 runs (69 to 72 atoms): 417 to 1,474 s each on 16 vCPUs (AMD EPYC, Intel Xeon).", "search for low forms with the learned potential PET-MAD and D3(BJ) (72 atoms): 858 s on 32 vCPUs (AMD EPYC).", "rev-vdW-DF2 single point in our DFT code, with a search for lower electronic states, 5 runs (69 to 72 atoms): 45 to 138 s each on 16 vCPUs (AMD EPYC, Intel Xeon).", "RPBE single point in our DFT code, with a search for lower electronic states, 5 runs (69 to 72 atoms): 33 to 61 s each on 16 vCPUs (AMD EPYC).", "HSE06-D3(BJ) single point in our DFT code, with a search for lower electronic states, 3 runs (69 to 72 atoms): 20 to 24 s each on one H200.", "ωB97M-V single point in our DFT code, with a search for lower electronic states, 2 runs (69 to 72 atoms): 53 to 66 s each on one H200.", "anneals by molecular dynamics, and relaxations with a learned potential, and not DFT, 4 runs (69 to 72 atoms): 24 to 120 s each on one shared H100.", "HSE06-D3(BJ) single point in our DFT code, with a search for lower electronic states (72 atoms): 1,339 s on 16 vCPUs (AMD EPYC 9755).", "ωB97M-V single point in our DFT code, with a search for lower electronic states (72 atoms): 3,110 s on 16 vCPUs (Intel Xeon).", "HSE06-D3(BJ) single point in our DFT code, with a search for lower electronic states (72 atoms): 22 s on one H100.", "ωB97M-V single point in our DFT code, with a search for lower electronic states, 2 runs (69 to 72 atoms): 52 to 72 s each on one H100.", "search for a molecule's low forms with the learned potential OrbMol-v2, 4 runs (2 to 3 atoms): 9 to 31 s each on 8 vCPUs (AMD EPYC, Intel Xeon).", "r²SCAN+rVV10 relaxation of a molecule in our DFT code, with the learned potential OrbMol-v2 choosing the steps, 4 runs (2 to 3 atoms): 13 to 66 s each on 16 vCPUs (AMD EPYC).", "r²SCAN+rVV10 single point of a molecule in our DFT code, with a search for lower electronic states, 3 runs (2 to 3 atoms): 36 to 61 s each on 8 vCPUs (AMD EPYC).", "rev-vdW-DF2 single point of a molecule in our DFT code, with a search for lower electronic states, 3 runs (2 to 3 atoms): 19 to 35 s each on 8 vCPUs (AMD EPYC).", "RPBE single point of a molecule in our DFT code, with a search for lower electronic states, 3 runs (2 to 3 atoms): 9 to 20 s each on 8 vCPUs (AMD EPYC).", "HSE06-D3(BJ) single point of a molecule in our DFT code, with a search for lower electronic states, 2 runs (2 atoms): 17 to 21 s each on 8 vCPUs (AMD EPYC).", "ωB97M-V single point of a molecule in our DFT code, with a search for lower electronic states, 2 runs (2 atoms): 59 to 60 s each on 8 vCPUs (AMD EPYC).", "r²SCAN+rVV10 single point of a molecule in our DFT code, with a search for lower electronic states (3 atoms): 70 s on 16 vCPUs (Intel Xeon 6975P-C).", "rev-vdW-DF2 single point of a molecule in our DFT code, with a search for lower electronic states (3 atoms): 44 s on 16 vCPUs (Intel Xeon).", "RPBE single point of a molecule in our DFT code, with a search for lower electronic states (3 atoms): 24 s on 16 vCPUs (Intel Xeon).", "HSE06-D3(BJ) single point of a molecule in our DFT code, with a search for lower electronic states (3 atoms): 57 s on 16 vCPUs (Intel Xeon).", "ωB97M-V single point of a molecule in our DFT code, with a search for lower electronic states (3 atoms): 263 s on 16 vCPUs (Intel Xeon).", "HSE06-D3(BJ) single point of a molecule in our DFT code, with a search for lower electronic states (3 atoms): 15 s on one H200.", "ωB97M-V single point of a molecule in our DFT code, with a search for lower electronic states (3 atoms): 23 s on one H200.", "r²SCAN+rVV10 single point of the bulk crystal in our DFT code, with a search for lower electronic states (3 atoms): 7 s on 16 vCPUs (AMD EPYC).", "rev-vdW-DF2 single point of the bulk crystal in our DFT code, with a search for lower electronic states (3 atoms): 6 s on 16 vCPUs (AMD EPYC).", "RPBE single point of the bulk crystal in our DFT code, with a search for lower electronic states (3 atoms): 6 s on 16 vCPUs (AMD EPYC).", "HSE06-D3(BJ) single point of the bulk crystal in our DFT code, with a search for lower electronic states (3 atoms): 14 s on one H100.", "ωB97M-V single point of the bulk crystal in our DFT code, with a search for lower electronic states (3 atoms): 23 s on one H200."]}